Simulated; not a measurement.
{"formula": "BaSrH2Cl2", "space_group": "P4mm", "property": "band gap", "method": {"name": "HSE06, without phonons or spin–orbit coupling, but for the values that name the coupling", "program": "dft"}, "notes": ["HSE06's band edges were sought on its k-mesh, at points where the ground state's bands lie at or near their edges, and where its own levels pointed to a narrower gap. So a place that symmetry doesn't fix is usually taken from those bands, and is only rough.", "Coordinates of k are in the reciprocal axes of the conventional cell."], "values": {"band_gap_eV": 4.87, "gap_type": "indirect, but nearly direct", "valence_top_at": "near k = (0.25, 0.01, 0.5)", "conduction_bottom_at": "Z", "least_direct_gap_eV": 4.89, "least_direct_gap_at": "Z", "band_gap_with_spin_orbit_eV": 4.86}, "structure": {"cell": {"a": 4.257, "c": 7.116}, "sites": [["Ba", "1a", 0, 0, 0], ["Sr", "1b", 0.5, 0.5, 0.4108], ["H", "2c", 0.5, 0, 0.2156], ["Cl", "1a", 0, 0, 0.546], ["Cl", "1b", 0.5, 0.5, 0.8445]], "relaxed_in": "r²SCAN", "starting_structure": "a calculated one from the Open Quantum Materials Database"}, "ground_state": {"method": "r²SCAN", "program": "dft", "energy_above_hull_meV_per_atom": 13, "band_gap_eV": 4.16, "magnetic_order": "none"}, "notes_on_the_results": {"notes": ["The gap with spin–orbit coupling is HSE06's, less the 0.01 eV that the coupling takes from the gap in r²SCAN on this structure."], "on_the_method": {"known_error": "In our tests on ten ionic halides to which it gave 4 to 6 eV, HSE06 was 1.1 to 2.6 eV narrower than the measured band gap."}}, "run_times": {"this_property": ["HSE06 single point with band energies (6 atoms, 75 k-points, bands at 6 k-points): 5 s on 16 vCPUs (AMD EPYC).", "r²SCAN+SOC single point with band energies (6 atoms, 64 k-points, with a search for the band edges over many further k-points): 7 s on 16 vCPUs (AMD EPYC).", "Together these used 3.2 vCPU-minutes.", "Of these, the runs added for a study of the band edges with spin–orbit coupling (methods run: r²SCAN+SOC) used 1.9 vCPU-minutes.", "A calculation may also rest on runs that weren't added for it."]}}